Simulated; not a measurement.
{"material": "amorphous La₆₁Y₃₉ oxide", "nominal_atomic_percent": {"La": 24.4, "O": 60.0, "Y": 15.6}, "how_its_cells_were_made": "The learned potential PET-MAD-S 1.6 cooled 6 melts of about 100 atoms (starting temperature 3900 to 4400 K) at 86 to 280 K/ps, with its pressure corrected to DFT's, to 45% of their starting temperature, and then to 300 K in a few ps. VASP, in r²SCAN+rVV10 without spin, then relaxed each glass's atoms and volume at 0 K. Springs kept the hot anions from pairing. So fast a quench leaves more disorder than a real glass has, and the composition may really crystallise or unmix.", "cell": "Number 4 of 6. One cell's values scatter about the glass's.", "atoms_in_the_cell": {"La": 25, "O": 60, "Y": 15}, "structure": {"method": "A learned potential's quench, last relaxed in r²SCAN+rVV10 by our DFT code.", "cubic_cell_side_angstrom": 11.823, "positions_angstrom": {"La": [[2.36, 1.14, 5.66], [6.17, 10.0, 10.43], [10.67, 1.14, 4.32], [8.45, 4.04, 4.47], [7.0, 7.19, 3.93], [3.76, 10.66, 7.92], [2.23, 10.97, 10.97], [5.26, 2.1, 3.99], [6.36, 4.69, 1.26], [9.07, 6.46, 7.68], [3.09, 7.09, 4.58], [11.02, 8.8, 9.71], [8.63, 7.46, 0.43], [4.99, 1.94, 10.84], [0.15, 9.79, 6.65], [0.88, 4.22, 5.24], [8.05, 10.41, 3.78], [8.14, 1.49, 1.46], [2.12, 1.75, 2.02], [6.91, 1.24, 7.12], [10.65, 7.64, 4.02], [2.47, 4.89, 11.64], [2.1, 7.16, 8.29], [4.61, 4.43, 6.9], [9.28, 0.12, 9.84]], "O": [[9.74, 2.76, 2.83], [3.35, 8.97, 3.28], [4.8, 8.84, 8.99], [5.9, 9.49, 2.74], [11.78, 9.02, 2.33], [10.19, 3.02, 5.7], [7.55, 8.16, 8.1], [1.01, 8.47, 4.88], [1.68, 9.43, 8.66], [3.86, 10.02, 0.45], [8.71, 6.25, 5.32], [9.6, 11.65, 2.68], [0.96, 3.89, 10.04], [0.93, 2.79, 7.05], [11.39, 1.37, 9.4], [4.7, 4.74, 11.25], [6.54, 0.0, 0.12], [6.62, 9.25, 5.56], [6.14, 7.93, 11.65], [6.93, 3.12, 2.85], [9.37, 9.75, 11.33], [6.55, 0.32, 3.16], [0.47, 9.6, 11.5], [2.33, 5.77, 6.32], [0.84, 3.62, 1.15], [2.16, 1.54, 11.17], [9.66, 7.0, 10.06], [5.27, 6.4, 5.53], [8.57, 2.08, 8.64], [9.85, 9.3, 5.52], [0.9, 2.21, 4.0], [6.48, 3.12, 5.75], [1.21, 6.74, 10.53], [7.09, 2.76, 11.49], [3.4, 3.23, 5.04], [4.08, 2.75, 8.64], [2.02, 0.29, 7.8], [10.11, 3.83, 11.5], [3.8, 8.9, 6.14], [4.42, 1.83, 1.41], [10.95, 6.45, 0.69], [0.95, 11.67, 1.59], [2.71, 6.77, 1.25], [8.79, 8.46, 2.7], [0.66, 11.39, 4.99], [10.06, 4.56, 8.67], [7.27, 11.21, 8.6], [4.77, 0.18, 6.04], [5.36, 6.4, 2.58], [4.32, 6.24, 8.38], [8.37, 0.1, 5.81], [7.06, 5.15, 8.59], [4.37, 11.65, 9.95], [10.17, 10.41, 8.26], [7.53, 5.58, 11.33], [11.46, 7.46, 7.76], [8.43, 5.56, 2.39], [3.4, 0.01, 3.51], [10.12, 0.77, 0.09], [11.49, 5.46, 3.69]], "Y": [[5.82, 6.29, 10.04], [1.53, 10.19, 3.35], [4.54, 8.11, 1.45], [5.09, 11.43, 1.67], [4.77, 10.21, 4.61], [5.57, 7.86, 7.15], [1.96, 2.19, 8.92], [0.86, 7.74, 0.78], [11.68, 2.26, 11.38], [11.18, 5.44, 10.38], [8.26, 3.93, 10.04], [8.35, 9.95, 7.04], [10.61, 2.7, 7.82], [10.62, 4.57, 1.86], [10.76, 10.64, 1.08]]}}, "density": {"method": "The volume that VASP's r²SCAN+rVV10 gave after the learned potential's quench.", "known_error": "It was 4% from the measured density (root mean square) in 45 oxide glasses and dense films.", "g_per_cm3": 5.79}, "thermal_conductivity": {"method": "Calculated by the harmonic theory of Allen and Feldman, in r²SCAN+rVV10 without spin, by our plane-wave PAW DFT code. That relaxed the cell's atoms again at its volume, to 0.003 eV/Å, and found its force constants by perturbation theory, at 500 eV and Γ. They were interpolated to 4×4×4 wavevectors, with the long-ranged forces of the Born charges. A mode's diffusivity sums its couplings to the others by the heat flux, and we gave that sum's delta function a Gaussian's standard deviation of 0.86 meV, which is four spacings of the lower half of the modes. The modes have Bose–Einstein statistics, and the structure is frozen at every temperature. Anharmonicity, the long free paths of sound waves, any electrons' heat and a film's interfaces are left out.", "known_error": "It usually reads low, and it failed its check on films. For about 55 bulk oxide glasses at room temperature, it gave a median 0.8 of the measured value, and 0.65 to 1.1 for eight in ten. About a quarter of those were measured as diffusivities, which we multiplied by our own heat capacities. For 19 oxide and nitride films the median was 0.8 too, but that range was 0.5 to 1.6, and it predicted the changes between one laboratory's films no better than assuming none. In–Zn and In–Ga–Zn oxides read 0.45 to 0.75, and no oxide of Hf or Zr could be checked. Other temperatures are nearly unchecked, and the cold values can be much lower still, as Si₃N₄'s was at 100 K.", "at_300_k_w_per_m_k": 0.744, "along_x_y_and_z_at_300_k_w_per_m_k": [0.716, 0.744, 0.773], "by_temperature_w_per_m_k": {"100 K": 0.439, "150 K": 0.574, "200 K": 0.658, "250 K": 0.71, "300 K": 0.744, "400 K": 0.783, "500 K": 0.803, "600 K": 0.814}}, "dielectric_response": {"method": "Perturbation theory in r²SCAN+rVV10 by our DFT code, on a shifted 2×2×2 mesh, with the ions' part from the harmonic modes at Γ. One soft mode can dominate that part in a cell.", "known_error": "These weren't themselves checked against measurements. In 356 oxide cells both constants were a median 2% above those of a method in VASP, whose static constant erred by about 25% against measured oxides. That one was 1.6 to 1.8 times too high for five of nine films with much La or Zr, and only 0.4 to 0.6 of the four highest measured constants, those of Nb₂O₅, SrTa₂O₆, LaLuO₃ and a bismuth borate.", "electronic_dielectric_constant": 4.14, "static_dielectric_constant": 24.8, "mean_born_charges_e": {"La": 4.03, "O": -2.59, "Y": 3.66}}, "notes_on_the_results": {"remarks": ["2 of the 6 melts showed Bragg peaks at first, and ended amorphous only when cooled again, faster."]}, "run_times": ["r²SCAN+rVV10 relaxation, perturbation theory with a field and Allen–Feldman sums in our DFT code (100 atoms): 711 s on 16 vCPUs (AMD EPYC)."]}